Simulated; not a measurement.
{"material": "amorphous SiO₂/largely crystalline HfO₂ with an oxide layer of 50% P and 50% Yb, at 3.6×10¹⁴ cations/cm²", "family": "thinner and thicker dipole layers between amorphous silica and largely crystalline hafnia", "design": {"dopant": "P", "codopant": "Yb", "share": 50, "cations": 4}, "added_cations_1e14_per_cm2": {"P": 1.81, "Yb": 1.81}, "method": "Learned potentials made this structure. NEP89 quenched the two films, and PET-MAD relaxed them, and then, with every mass set to 25 u, melted the middle of the stack at 5000 K, held it at 3200 K for 4.5 ps, cooled it to 1400 K in 9 ps and then to 100 K, and relaxed it. r²SCAN in VASP at 420 eV (PAW, Γ point, dipole correction) then relaxed it for up to 12 steps, towards 0.12 eV/Å. Atoms tagged 0 stayed where the potentials put them, and those tagged 2 moved as one body. A threshold shift is the vacuum step of a blank, which is the same stack with a layer of HfO₂, less this stack's. The learned potential is poor for open 4f shells, so it melted Lu in place of Yb, and only the DFT relaxation tells the two apart. There Yb is trivalent, with its 4f electrons held in the core, so their levels are left out of the gap. In trials with P alone, at eight cations a cell, no chain of bonds joined the silica to the hafnia in 3 of 16 cells. The shift of such a cell is that of two separate faces with the oxide between them, and not of a bonded gate stack. Our DFT code has no PAW file of Eu, Gd or Yb with 4f in the core, so VASP calculated these cells. The undoped ones are our DFT code's. The blank's layer has as many cations as this one. What HSE06 adds to the blank is taken from a blank with eight. No cell was tested for whether bonds still join the silica to the hafnia.", "check_against_measurements": "At this dose the method failed its check. With La, Al and Y, mean shifts from the blank were 0.165 V off, where predicting no shift gives 0.166, though the three came out in the measured order. From the stack with no layer, which wasn't the check's zero, they were 0.05 V off. The measured values were interpolated or scaled from other doses, and the other elements and quantities are unchecked at this one. No measured shift was compared for P. No measured shift was compared for Yb.", "limits": "There is no silicon channel, gate metal or fixed charge, and the layer was put at the interface by hand. The potentials have no explicit long-range electrostatics. PET-MAD's energies favour large dipoles more than r²SCAN's do, so it probably exaggerates differences between layers. The slab's free faces can set its gap. The melt's height is fixed by an assumed volume for each oxide, which the added thickness mostly repeats.", "note": "This is one small glass. Its step scatters from glass to glass by 0.6 to 1.2 V, depending on the layer, so only the mean of many is a prediction. A state's shares are of its weight inside VASP's PAW spheres, and another division would give other shares.", "zero_of_the_shifts": "The blank only adds HfO₂ to HfO₂, which should shift nothing, yet its vacuum step lies 0.21 ± 0.05 V from that of the stack with no layer, for an unknown cause. So the zero of these shifts is unsure by about that much, and those from the blank were mostly more negative than the measured ones. This layer's mean shift is negative from the blank and positive from the stack with no layer, so the calculation doesn't show which way it moves a threshold.", "threshold_shift_of_all_cells_V": {"mean": -0.205, "standard_error": 0.078, "cells": 126, "mean_from_the_stack_with_no_layer": 0.014}, "r2SCAN": {"vacuum_step_hafnia_less_silica_eV": -1.964, "slab_gap_eV": 3.873, "highest_filled_state_shares": {"Si": 0.0, "O": 0.92, "Hf": 0.08, "P": 0.0, "Yb": 0.01}, "lowest_empty_state_shares": {"Si": 0.0, "O": 0.24, "Hf": 0.76, "P": 0.0, "Yb": 0.0}, "threshold_shift_V": 0.406, "largest_force_left_eV_per_angstrom": 0.314, "dopants": {"P": {"effective_coordination_number": 3.96, "oxygen_bond_angstrom": 1.534, "share_of_its_oxygens_on_Si": 0.0, "share_of_its_oxygens_on_Hf": 0.88}, "Yb": {"effective_coordination_number": 3.97, "oxygen_bond_angstrom": 2.117, "share_of_its_oxygens_on_Si": 0.38, "share_of_its_oxygens_on_Hf": 0.62}}, "Si_O_Si_bridges": 45, "oxygens_on_one_Si": 6, "O_O_bonds": 0}, "structure_from_the_learned_potentials": {"cell_angstrom": [10.5, 10.5, 28.0], "elements": "Si O Si O Si O Si Si O O O Si O Si O O O Si O O O O Si O Si O O O O Si O O O O O O Si Si Si Si Si O O O O O Si O O O O O O O O O Si O O O Si Si O O O Si O Si O O Si Si O O Hf Hf O O Hf O Hf O O O O Hf Hf O Hf O Hf O O Hf O O O O O Hf O Hf O O O O Hf O O O O Hf O O Hf O O Hf Hf O O Hf O Hf Hf O Hf O O O Hf O O O Hf O O O O O O Hf Hf O O O O P O O Yb Yb O O O P", "tags": "010100001111110111111101100110010010111010000111100000100001010011010010121221122121122112221112211121211111221211112211122212121221221222121222111111111111", "positions_angstrom": [[3.743, 9.258, 7.153], [7.104, 4.787, 9.743], [0.996, 9.025, 6.312], [3.8, 1.497, 10.816], [5.669, 6.847, 7.319], [3.729, 0.395, 7.367], [1.188, 6.043, 5.992], [9.689, 3.949, 5.761], [0.266, 0.17, 12.305], [1.463, 8.235, 12.315], [5.508, 0.379, 12.533], [8.72, 1.296, 9.195], [1.168, 7.37, 9.905], [1.752, 4.205, 10.688], [6.398, 7.084, 8.744], [8.207, 7.018, 13.744], [10.009, 0.008, 16.291], [7.884, 3.447, 13.726], [0.492, 4.531, 9.675], [9.123, 0.051, 10.134], [5.624, 6.455, 15.17], [1.275, 3.116, 11.733], [3.985, 4.706, 6.114], [9.019, 8.838, 12.1], [6.854, 0.806, 13.328], [5.349, 4.508, 5.188], [6.988, 3.467, 7.022], [8.525, 2.617, 10.121], [2.911, 10.372, 12.612], [10.188, 5.199, 8.427], [9.614, 4.097, 7.388], [8.144, 0.811, 12.356], [8.946, 6.193, 8.711], [3.477, 3.138, 6.352], [1.902, 5.577, 11.66], [4.702, 2.614, 8.434], [4.025, 1.022, 12.356], [8.68, 7.287, 12.248], [4.395, 2.775, 10.018], [4.295, 1.884, 7.049], [7.333, 3.55, 10.729], [2.595, 9.152, 6.004], [4.532, 5.652, 7.364], [8.241, 4.316, 5.056], [0.747, 9.041, 7.922], [3.231, 3.932, 10.062], [1.038, 6.937, 11.464], [7.674, 6.969, 11.021], [10.056, 6.424, 11.941], [8.18, 1.117, 6.017], [0.695, 7.567, 5.645], [9.844, 1.242, 8.027], [0.072, 10.287, 5.824], [0.232, 5.026, 5.175], [1.702, 9.875, 10.282], [2.716, 5.594, 5.589], [6.854, 4.629, 5.87], [5.634, 1.477, 6.237], [7.288, 1.22, 8.428], [0.876, 5.876, 14.555], [9.772, 1.103, 6.375], [9.268, 10.364, 11.733], [5.046, 8.304, 6.817], [3.22, 8.6, 8.546], [7.861, 4.042, 12.186], [7.556, 6.305, 9.559], [6.85, 6.189, 6.38], [1.716, 8.713, 9.166], [0.929, 5.877, 7.603], [10.278, 2.436, 5.577], [1.596, 9.815, 11.903], [7.044, 1.832, 6.932], [6.907, 2.922, 18.532], [2.999, 3.088, 20.932], [10.191, 1.864, 15.664], [1.75, 6.58, 22.518], [5.853, 4.835, 22.942], [7.585, 8.243, 16.42], [7.208, 1.102, 19.433], [0.603, 4.831, 22.944], [1.75, 3.082, 22.518], [9.143, 1.569, 19.265], [8.248, 3.082, 20.932], [0.17, 2.905, 17.369], [2.089, 8.669, 14.957], [9.662, 8.33, 21.414], [7.0, 3.083, 22.518], [10.096, 4.614, 19.308], [4.86, 3.126, 18.19], [0.606, 8.331, 22.938], [4.412, 8.334, 21.414], [5.527, 10.084, 21.128], [3.653, 6.593, 16.686], [8.74, 3.547, 17.937], [4.153, 4.883, 19.29], [0.605, 1.333, 22.941], [8.247, 6.586, 20.931], [1.537, 1.033, 19.099], [9.411, 2.842, 13.921], [1.521, 6.952, 15.905], [3.046, 4.836, 22.89], [8.969, 9.224, 17.344], [0.276, 6.579, 21.128], [8.685, 5.538, 17.301], [7.286, 10.381, 17.957], [2.883, 3.095, 17.633], [2.273, 9.654, 19.079], [3.998, 8.365, 19.277], [0.278, 3.083, 21.128], [2.996, 10.082, 20.93], [2.648, 9.454, 17.176], [9.663, 4.831, 21.415], [7.699, 4.589, 14.8], [9.371, 8.307, 19.145], [3.259, 2.595, 15.297], [1.426, 7.891, 19.137], [8.297, 1.336, 22.89], [1.749, 10.081, 22.515], [10.199, 6.541, 18.511], [4.978, 1.391, 19.309], [2.308, 0.691, 15.461], [9.663, 1.333, 21.414], [5.854, 1.333, 22.943], [6.998, 6.584, 22.517], [1.39, 2.922, 18.904], [3.047, 8.333, 22.889], [3.137, 6.592, 18.815], [3.047, 1.335, 22.883], [7.161, 10.435, 14.615], [8.294, 4.834, 22.887], [4.412, 4.834, 21.415], [1.494, 5.836, 17.754], [8.298, 8.333, 22.89], [8.247, 10.084, 20.933], [7.641, 6.425, 15.528], [5.526, 3.083, 21.13], [2.997, 6.583, 20.931], [5.855, 8.336, 22.941], [8.446, 2.426, 16.361], [0.274, 10.082, 21.128], [10.32, 7.638, 16.739], [4.415, 1.333, 21.412], [7.001, 10.083, 22.519], [5.526, 6.585, 21.127], [5.475, 4.822, 17.006], [4.922, 2.001, 16.444], [3.817, 2.163, 13.48], [4.658, 5.592, 15.972], [4.342, 9.69, 15.4], [5.821, 2.962, 10.801], [6.007, 0.126, 16.237], [0.529, 4.166, 13.36], [3.796, 4.633, 15.151], [1.321, 2.988, 14.92], [6.703, 2.358, 13.804], [2.859, 9.782, 15.677]]}, "structure_after_r2SCAN": {"cell_angstrom": [10.5, 10.5, 28.0], "elements": "Si O Si O Si O Si Si O O O Si O Si O O O Si O O O O Si O Si O O O O Si O O O O O O Si Si Si Si Si O O O O O Si O O O O O O O O O Si O O O Si Si O O O Si O Si O O Si Si O O Hf Hf O O Hf O Hf O O O O Hf Hf O Hf O Hf O O Hf O O O O O Hf O Hf O O O O Hf O O O O Hf O O Hf O O Hf Hf O O Hf O Hf Hf O Hf O O O Hf O O O Hf O O O O O O Hf Hf O O O O P O O Yb Yb O O O P", "tags": "010100001111110111111101100110010010111010000111100000100001010011010010121221122121122112221112211121211111221211112211122212121221221222121222111111111111", "positions_angstrom": [[3.743, 9.258, 7.153], [7.114, 4.759, 9.727], [0.996, 9.025, 6.312], [3.695, 1.561, 10.834], [5.669, 6.847, 7.319], [3.729, 0.395, 7.367], [1.188, 6.043, 5.992], [9.689, 3.949, 5.761], [0.138, 0.176, 12.276], [1.359, 8.264, 12.349], [5.351, 0.366, 12.48], [8.713, 1.281, 9.195], [1.139, 7.385, 9.924], [1.731, 4.245, 10.73], [6.398, 7.084, 8.744], [8.111, 6.941, 13.764], [9.723, 0.031, 16.4], [7.678, 3.425, 13.752], [0.478, 4.548, 9.695], [9.047, 0.007, 10.124], [5.396, 6.424, 15.353], [1.226, 3.183, 11.801], [3.985, 4.706, 6.114], [8.924, 8.811, 12.148], [6.693, 0.758, 13.284], [5.349, 4.508, 5.188], [6.988, 3.467, 7.022], [8.516, 2.589, 10.146], [2.762, 10.415, 12.622], [10.188, 5.199, 8.427], [9.614, 4.097, 7.388], [7.996, 0.76, 12.333], [8.946, 6.193, 8.711], [3.477, 3.138, 6.352], [1.89, 5.624, 11.678], [4.702, 2.614, 8.434], [3.881, 1.052, 12.367], [8.611, 7.251, 12.28], [4.352, 2.795, 10.012], [4.295, 1.884, 7.049], [7.304, 3.524, 10.723], [2.595, 9.152, 6.004], [4.532, 5.652, 7.364], [8.241, 4.316, 5.056], [0.747, 9.041, 7.922], [3.201, 3.967, 10.076], [0.99, 6.954, 11.485], [7.638, 6.923, 11.031], [10.01, 6.416, 11.967], [8.18, 1.117, 6.017], [0.695, 7.567, 5.645], [9.844, 1.242, 8.027], [0.072, 10.287, 5.824], [0.232, 5.026, 5.175], [1.654, 9.878, 10.282], [2.716, 5.594, 5.589], [6.854, 4.629, 5.87], [5.634, 1.477, 6.237], [7.288, 1.22, 8.428], [0.667, 5.846, 14.603], [9.772, 1.103, 6.375], [9.146, 10.328, 11.728], [5.046, 8.304, 6.817], [3.22, 8.6, 8.546], [7.79, 4.001, 12.209], [7.549, 6.286, 9.553], [6.85, 6.189, 6.38], [1.709, 8.712, 9.17], [0.929, 5.877, 7.603], [10.278, 2.436, 5.577], [1.477, 9.833, 11.894], [7.044, 1.832, 6.932], [6.536, 2.8, 18.559], [2.542, 3.077, 20.98], [9.942, 1.891, 15.778], [1.293, 6.569, 22.566], [5.396, 4.824, 22.99], [7.298, 8.204, 16.415], [6.794, 0.972, 19.446], [0.146, 4.82, 22.993], [1.293, 3.072, 22.566], [8.705, 1.512, 19.35], [7.791, 3.071, 20.98], [-0.174, 2.892, 17.513], [1.797, 8.661, 15.256], [9.205, 8.319, 21.462], [6.543, 3.072, 22.567], [9.618, 4.639, 19.39], [4.513, 3.071, 18.242], [0.149, 8.32, 22.986], [3.955, 8.324, 21.462], [5.07, 10.073, 21.177], [3.338, 6.529, 16.786], [8.372, 3.48, 18.027], [3.709, 4.83, 19.36], [0.148, 1.322, 22.989], [7.79, 6.575, 20.98], [1.2, 1.029, 19.177], [9.194, 2.826, 14.024], [1.208, 6.882, 16.015], [2.589, 4.825, 22.938], [8.663, 9.182, 17.346], [-0.181, 6.568, 21.177], [8.357, 5.487, 17.316], [6.958, 10.327, 17.932], [2.553, 3.015, 17.682], [2.015, 9.688, 19.056], [3.642, 8.325, 19.368], [-0.179, 3.072, 21.176], [2.54, 10.071, 20.978], [2.743, 9.784, 17.261], [9.206, 4.82, 21.463], [7.388, 4.569, 14.808], [8.989, 8.267, 19.168], [2.994, 2.581, 15.309], [1.1, 7.966, 18.97], [7.84, 1.325, 22.938], [1.292, 10.07, 22.563], [9.808, 6.508, 18.543], [4.576, 1.348, 19.382], [2.002, 0.701, 15.405], [9.206, 1.322, 21.462], [5.398, 1.322, 22.992], [6.542, 6.573, 22.565], [1.111, 2.91, 18.989], [2.59, 8.322, 22.937], [2.769, 6.564, 18.88], [2.59, 1.324, 22.931], [6.947, 10.38, 14.584], [7.837, 4.823, 22.935], [3.955, 4.823, 21.463], [1.129, 5.763, 17.867], [7.841, 8.322, 22.938], [7.79, 10.073, 20.981], [7.44, 6.398, 15.538], [5.069, 3.072, 21.178], [2.54, 6.572, 20.98], [5.398, 8.325, 22.989], [8.161, 2.421, 16.416], [-0.183, 10.071, 21.176], [9.959, 7.561, 16.756], [3.958, 1.322, 21.461], [6.544, 10.072, 22.567], [5.069, 6.574, 21.175], [5.148, 4.774, 17.162], [4.603, 1.976, 16.495], [3.678, 2.157, 13.54], [4.396, 5.554, 16.093], [4.076, 9.761, 15.204], [5.786, 2.95, 10.787], [5.744, 0.116, 16.17], [0.287, 4.16, 13.374], [3.579, 4.602, 15.226], [1.065, 3.023, 15.001], [6.532, 2.301, 13.783], [2.651, 9.85, 15.71]]}, "run_times": ["melt and quench of 2 cells with the learned potential PET-MAD, 64 runs (156 atoms): 1,892 to 5,159 s each on 4 vCPUs (AMD EPYC, Intel Xeon).", "r²SCAN relaxation in VASP, 128 runs (156 atoms): 728 to 9,802 s each on 16 vCPUs (AMD EPYC, Intel Xeon).", "HSE06 single point in VASP, 4 runs (156 atoms): 1,035 to 1,265 s each on 16 vCPUs (AMD EPYC, Intel Xeon)."]}